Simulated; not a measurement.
{"formula": "PdAu2F6", "space_group": "P-1", "property": "band gap under pressure", "method": {"name": "r²SCAN+rVV10, from cells of slightly less and more volume with the shape and atoms relaxed, at 0 K", "program": "dft", "known_error": "In our tests of r²SCAN on nine mostly stiff crystals without moments, the gap's dE/d ln V was on average 1.0 eV from the measured one and its dE/dP 7 meV per GPa, though a soft crystal's error per GPa can be many times that."}, "notes": ["Its molecules, chains or layers are only weakly bound to one another, so the modulus, and any slope per GPa, is rough.", "The slopes leave out spin–orbit coupling, which can change them."], "caution": "Some of these results are doubtful; see the notes after them.", "structure": {"cell": {"a": 4.407, "b": 4.638, "c": 6.352, "alpha": 75.46, "beta": 91.36, "gamma": 90.79}, "sites": [["Pd", "1a", 0, 0, 0], ["Au", "2i", 0.4215, 0.5895, 0.6621], ["F", "2i", 0.0682, 0.3106, 0.7228], ["F", "2i", 0.2401, 0.139, 0.379], ["F", "2i", 0.3252, 0.7474, 0.9416]], "relaxed_in": "r²SCAN+rVV10", "starting_structure": "a calculated one from the Alexandria database"}, "values": {"gap_slope_with_pressure_meV_per_GPa": -38.0, "gap_slope_with_log_volume_eV": 1.59, "least_direct_gap_slope_with_log_volume_eV": 0.83, "hydrostatic_bulk_modulus_GPa": 41.9}, "ground_state": {"method": "r²SCAN+rVV10", "program": "dft", "energy_above_hull_meV_per_atom": 50, "band_gap_eV": 0.5, "band_gap_with_spin_orbit_eV": 0.51, "magnetic_order": "none"}, "notes_on_the_results": {"notes": ["With 2% less and more volume (steps of 0.02 in ln V), and the shape and atoms relaxed, the pressure changes by +0.94 and −0.73 GPa, which is a bulk modulus of 41.9 GPa. Each 1% of volume changes a by 0.87%, b by −0.20% and c by 0.31%, and the angles too.", "The r²SCAN+rVV10 gap changes by −31 meV when squeezed and by +33 meV when stretched, so dE/d ln V is 1.59 eV and dE/dP is −38.0 meV per GPa.", "The least direct gap changes by −14 meV when squeezed and by +19 meV when stretched, so its dE/d ln V is 0.83 eV and its dE/dP is −19.8 meV per GPa.", "A slope of under 1 eV in the volume is within the method's error, so even its sign is unsure.", "The remaining notes are on the crystal's structure and ground state.", "In r²SCAN+rVV10, a gap as narrow as this crystal's is often half the real one, or less."]}, "run_times": {"this_property": ["r²SCAN+rVV10 relaxation in a fixed cell, 11 runs (9 atoms, 288 k-points): from 13 s (1 step) to 31 s (6 steps) on 16 vCPUs (AMD EPYC), summing to 3.7 min.", "r²SCAN+rVV10 single point with band energies, 3 runs (9 atoms, bands at 114 k-points): from 9 s (196 k-points) to 11 s (192 k-points) on 16 vCPUs (AMD EPYC), summing to 29 s.", "Together these used 67 vCPU-minutes."]}}